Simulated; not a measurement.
{"material": "amorphous Y₆₂Sc₃₈ oxide", "family": "amorphous high-κ oxides", "design": {"base": "Y", "second": "Sc", "second_percent": 38, "third": null, "third_percent": 0, "fourth": null, "fourth_percent": 0, "nitrogen": 0}, "nominal_atomic_percent": {"O": 60.0, "Sc": 15.2, "Y": 24.8}, "method": "One cell of this glass, which learned potentials quenched from the melt and DFT then relaxed. One cell's values scatter about the glass's. Springs kept the hot anions from pairing. So fast a quench leaves more disorder than a real glass has, and the composition may really crystallise or unmix. VASP then calculated the cells in r²SCAN+rVV10 at one k-point, without spin. A cell counts as relaxed if no force is over 0.15 eV/Å. A learned potential proposes how the ions follow a strain or a field, and directions in which it slides are pinned. That can leave one cell's modulus a fifth too high. The moduli are Voigt's averages, an upper bound. Neighbours are counted within 1.32 times the cation's usual distance to its three nearest anions, and their means are over the cations. The mean bond length averages each kind of bond's median. The formation energy is from the elements' crystals and molecules, whose runs had their own cutoff and k-meshes, with no correction. The electrons' responses are plain r²SCAN's. The spectrum is of independent electrons on a finer mesh, with the empty bands raised by HSE06's shift. Tauc's line is fitted where α is 30,000 to 200,000 per cm, and no gap is given where it ends well below the cells' lowest transitions. The index is at 633 nm, from ε∞ in a finite field, with that spectrum's dispersion.", "check_against_measurements": {"summary": "Against measurements on dense films and bulk glasses of oxides and oxynitrides, this method's mean error, and its root-mean-square error in a change, were: density 1% low and 5% (45 cases); Young's modulus 18% low and 21% (29 cases); index 1% high and 3% (34 cases); dielectric constant κ 3% low and 37% (76 cases); Tauc gap 13% low and 23% (31 cases, and 1 with no value). Over amorphous materials of all sorts, they were 1% high and 2% for 50 bond lengths, and 1% high and 13% for 53 coordination numbers. No formation energy or thermal conductivity was compared.", "properties": {"density": {"bar": "met", "least_change_taken_as_resolved": "12%"}, "Young's modulus": {"bar": "missed, with an error in a change of 21% (23% among films), against a bar of 11% and 64% for predicting no change", "least_change_taken_as_resolved": "26%"}, "refractive index": {"bar": "missed, with an error in a change of 4.1% among films, against a bar of 3.5% and 19% for predicting no change", "least_change_taken_as_resolved": "7%"}, "dielectric constant κ": {"bar": "missed, with an error in a change of 37% (45% among films), against a bar of 15% and 90% for predicting no change", "least_change_taken_as_resolved": "57%"}, "Tauc gap": {"bar": "missed, with an error in a change of 23%, against a bar of 9% and 39% for predicting no change", "least_change_taken_as_resolved": "26%"}, "mean bond length": {"bar": "missed, with an error in a change of 2.7% among films, against a bar of 2% and 22% for predicting no change", "least_change_taken_as_resolved": "4%"}, "mean coordination number": {"bar": "missed, with an error in a change of 13% (15% among films), against a bar of 10% and 69% for predicting no change", "least_change_taken_as_resolved": "17%"}}}, "atoms_in_the_cell": {"O": 60, "Sc": 15, "Y": 25}, "density_g_per_cm3": 4.691, "youngs_modulus_gpa": 115.792, "mean_coordination": 5.925, "mean_bond_length_angstrom": 2.219, "formation_energy_ev_per_atom": -3.807, "static_dielectric_constant": 18.871, "refractive_index": 2.024, "tauc_gap_ev": 5.449, "bulk_modulus_gpa": 98.747, "shear_modulus_gpa": 44.379, "electronic_dielectric_constant": 3.974, "hse06_gap_between_levels_at_gamma_ev": 5.31, "failures": [], "structure_from_the_learned_potential": {"cubic_cell_side_angstrom": 11.072, "positions_angstrom": {"O": [[2.523, 9.214, 8.392], [3.556, 3.084, 8.078], [3.55, 6.583, 10.143], [5.953, 6.063, 4.418], [8.393, 1.688, 9.175], [5.033, 3.894, 2.37], [10.193, 10.616, 10.158], [10.744, 8.228, 8.203], [0.658, 0.134, 7.819], [1.251, 5.597, 0.989], [8.965, 10.17, 2.974], [4.125, 0.56, 4.375], [5.648, 1.006, 9.883], [7.353, 9.857, 0.552], [3.841, 1.354, 1.83], [3.081, 6.144, 3.974], [8.644, 7.433, 5.286], [7.031, 3.508, 6.913], [9.797, 2.042, 4.119], [8.869, 10.773, 5.901], [4.72, 6.764, 1.565], [7.297, 7.086, 10.44], [3.922, 3.216, 5.017], [6.728, 1.401, 3.4], [9.472, 4.962, 6.791], [4.683, 9.472, 2.038], [1.704, 3.462, 2.641], [0.569, 2.539, 10.285], [9.858, 8.575, 0.961], [2.175, 8.322, 2.224], [3.964, 5.933, 7.628], [3.203, 9.052, 4.765], [0.132, 8.865, 4.989], [4.891, 8.851, 10.359], [7.192, 3.756, 1.061], [7.164, 7.022, 7.507], [6.198, 0.756, 6.591], [6.165, 9.445, 4.747], [0.622, 0.151, 1.934], [5.606, 3.986, 9.62], [3.401, 0.442, 7.082], [6.932, 8.024, 2.575], [5.289, 9.196, 7.478], [0.485, 5.336, 4.892], [7.99, 9.87, 8.666], [1.492, 0.291, 4.802], [2.432, 0.457, 10.07], [8.63, 5.768, 2.307], [1.565, 8.445, 10.661], [11.063, 7.014, 2.924], [9.461, 4.094, 9.752], [7.671, 3.893, 4.163], [9.545, 2.193, 6.903], [3.254, 3.61, 0.08], [8.598, 1.085, 0.802], [1.472, 2.966, 6.42], [10.064, 3.562, 1.172], [10.324, 6.446, 10.586], [1.69, 7.174, 6.41], [1.513, 4.917, 8.884]], "Sc": [[6.672, 5.085, 2.867], [3.667, 4.662, 9.366], [7.448, 0.124, 10.193], [4.843, 10.474, 5.87], [1.085, 10.131, 9.592], [8.678, 3.537, 8.037], [1.586, 7.51, 4.124], [6.266, 8.166, 0.714], [0.49, 7.517, 1.021], [2.768, 1.649, 5.564], [4.794, 2.234, 3.477], [0.34, 4.706, 10.418], [9.698, 2.273, 10.655], [3.444, 8.068, 0.528], [9.902, 10.541, 1.175]], "Y": [[2.831, 10.46, 2.956], [5.533, 2.381, 8.015], [5.298, 2.785, 0.344], [8.454, 2.582, 2.441], [8.399, 5.343, 0.167], [9.02, 7.846, 3.138], [10.519, 6.958, 6.337], [7.716, 1.788, 5.458], [3.226, 5.035, 1.969], [10.688, 3.473, 5.574], [5.408, 7.284, 8.698], [2.828, 5.006, 5.925], [1.727, 9.654, 6.397], [11.065, 4.841, 2.673], [6.693, 10.345, 2.741], [7.44, 9.022, 6.539], [1.877, 1.977, 1.041], [7.388, 5.552, 5.912], [1.749, 2.044, 8.489], [9.216, 8.322, 9.852], [1.894, 7.135, 8.668], [10.476, 10.955, 4.33], [4.828, 7.758, 3.665], [4.21, 10.476, 9.054], [9.579, 0.202, 7.903]]}}, "structure_relaxed_by_dft": {"cubic_cell_side_angstrom": 11.093, "positions_angstrom": {"O": [[2.525, 9.209, 8.422], [3.614, 2.996, 8.169], [3.539, 6.583, 10.163], [5.977, 6.085, 4.421], [8.384, 1.704, 9.163], [5.031, 3.905, 2.38], [10.198, 10.631, 10.173], [10.748, 8.194, 8.221], [0.664, 0.114, 7.85], [1.248, 5.616, 0.993], [8.976, 10.201, 2.977], [4.15, 0.564, 4.39], [5.666, 1.005, 9.92], [7.358, 9.893, 0.559], [3.833, 1.372, 1.859], [3.086, 6.173, 3.965], [8.67, 7.445, 5.285], [7.1, 3.528, 6.929], [9.808, 2.044, 4.125], [8.885, 10.804, 5.91], [4.711, 6.789, 1.564], [7.308, 7.116, 10.463], [3.941, 3.227, 5.029], [6.749, 1.407, 3.41], [9.533, 4.963, 6.759], [4.689, 9.501, 2.048], [1.671, 3.483, 2.647], [0.548, 2.528, 10.312], [9.863, 8.595, 0.964], [2.167, 8.346, 2.219], [3.949, 5.919, 7.652], [3.205, 9.072, 4.756], [0.159, 8.9, 4.994], [4.874, 8.867, 10.377], [7.191, 3.753, 1.082], [7.152, 7.021, 7.509], [6.198, 0.803, 6.601], [6.185, 9.458, 4.765], [0.597, 0.16, 1.93], [5.627, 4.031, 9.679], [3.377, 0.37, 7.072], [6.928, 8.057, 2.569], [5.312, 9.228, 7.498], [0.509, 5.342, 4.883], [8.004, 9.882, 8.678], [1.504, 0.326, 4.802], [2.429, 0.452, 10.093], [8.625, 5.79, 2.298], [1.549, 8.452, 10.679], [11.072, 7.043, 2.936], [9.47, 4.108, 9.766], [7.672, 3.891, 4.165], [9.639, 2.192, 6.922], [3.245, 3.615, 0.095], [8.607, 1.097, 0.783], [1.532, 2.998, 6.449], [10.062, 3.585, 1.155], [10.326, 6.445, 10.636], [1.704, 7.186, 6.419], [1.516, 4.891, 8.931]], "Sc": [[6.682, 5.085, 2.87], [3.668, 4.654, 9.391], [7.469, 0.119, 10.2], [4.882, 10.506, 5.892], [1.086, 10.144, 9.62], [8.763, 3.561, 8.017], [1.598, 7.553, 4.115], [6.264, 8.201, 0.708], [0.474, 7.534, 1.022], [2.807, 1.647, 5.595], [4.816, 2.243, 3.498], [0.319, 4.707, 10.463], [9.698, 2.282, 10.656], [3.432, 8.065, 0.517], [9.905, 10.567, 1.173]], "Y": [[2.848, 10.494, 2.964], [5.637, 2.41, 8.095], [5.289, 2.787, 0.366], [8.469, 2.574, 2.44], [8.378, 5.341, 0.154], [9.019, 7.869, 3.126], [10.559, 6.965, 6.324], [7.752, 1.804, 5.465], [3.221, 5.044, 1.975], [10.773, 3.451, 5.564], [5.394, 7.301, 8.706], [2.834, 5.032, 5.905], [1.763, 9.683, 6.414], [11.055, 4.873, 2.674], [6.695, 10.364, 2.757], [7.467, 9.019, 6.551], [1.866, 1.981, 1.053], [7.424, 5.562, 5.907], [1.748, 2.048, 8.521], [9.225, 8.325, 9.878], [1.878, 7.128, 8.685], [10.508, 10.977, 4.333], [4.838, 7.775, 3.665], [4.207, 10.504, 9.07], [9.604, 0.196, 7.914]]}}, "run_times": ["melt and quench on the learned potential PET-MAD-S 1.6 (with VASP's single points, to correct its pressure), 6 runs (100 atoms): 7,467 to 12,871 s each on 4 vCPUs (AMD EPYC, Intel Xeon).", "r²SCAN+rVV10 relaxation in VASP, 6 runs (100 atoms): 465 to 2,343 s each on 16 vCPUs (AMD EPYC, Intel Xeon).", "r²SCAN response to a field in VASP, 4 runs (100 atoms): 1,299 to 4,365 s each on 16 vCPUs (AMD EPYC, Intel Xeon).", "r²SCAN+rVV10 force constants in VASP, 4 runs (100 atoms): 699 to 1,266 s each on 16 vCPUs (AMD EPYC).", "r²SCAN+rVV10 elastic constants in VASP, 6 runs (100 atoms): 940 to 3,352 s each on 16 vCPUs (AMD EPYC).", "HSE06 levels in VASP, 4 runs (100 atoms): 305 to 575 s each on 16 vCPUs (Intel Xeon).", "r²SCAN optical spectrum in VASP, 4 runs (100 atoms): 735 to 1,351 s each on 16 vCPUs (AMD EPYC, Intel Xeon)."]}